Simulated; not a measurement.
{"formula": "KIO4", "space_group": "I4_1/a", "property": "relaxed structure and ground state", "method": {"name": "RPBE", "program": "dft", "in_general": "The crystal is relaxed with density functional theory in a plane-wave PAW code, using RPBE, a GGA functional, with spin. DFT starts from a learned potential's guess (PET-MAD or PET-OMat) where that lies near the starting structure, and from the starting structure too where the guess goes far. A few collinear magnetic orders are tried wherever a moment survives, and the relaxation keeps the starting symmetry unless such an order lowers it. All this is at 0 K, for perfectly ordered crystals, without zero-point energy, spin–orbit coupling, a Hubbard U or long-range dispersion forces."}, "structure": {"origin_choice": 2, "cell": {"a": 6.033, "c": 13.955}, "sites": [["K", "4a", 0, 0.25, 0.125], ["I", "4b", 0, 0.25, 0.625], ["O", "16f", 0.1138, 0.0296, 0.6974]], "relaxed_in": "RPBE", "starting_structure": "a calculated one from the Materials Project", "before_relaxation": {"space_group": "I4_1/a", "origin_choice": 2, "cell": {"a": 5.732, "c": 12.448}, "sites": [["K", "4a", 0, 0.25, 0.125], ["I", "4b", 0, 0.25, 0.625], ["O", "16f", 0.1337, 0.0309, 0.7048]]}}, "values": {"volume_Å3_per_atom": 21.16, "density_g_per_cm3": 3.01, "formation_energy_eV_per_atom": -0.574, "band_gap_eV": 2.5, "least_direct_gap_eV": 2.54, "magnetic_order": "none"}, "notes_on_the_results": {"notes": ["Relaxed KIO₄: space group I4_1/a, 12 atoms in the primitive cell, 21.16 Å³ per atom, 3.01 g/cm³", "Neighbours: K has 8 O (4 at 3.05 and 4 at 3.08 Å) [KO₈ triangular dodecahedron]. I has 4 O at 1.80 Å [IO₄ tetrahedron]. O has 1 I at 1.80 Å and 2 K at 3.05 and 3.08 Å.", "Formation energy: −0.574 eV per atom, from bcc K (space group Im-3m), solid I₂ (space group Cmce) and O₂ molecules.", "Magnetism: no moments survive from a start with parallel spins.", "Band gap (RPBE): 2.50 eV, indirect, from a point near k = (0.21, 0.26, 0) to Γ. The least direct gap is 2.54 eV, at Γ. Here k is in the reciprocal axes of the conventional cell."]}, "run_times": {"this_calculation": ["RPBE single point, 2 runs (12 atoms): 6 s (144 k-points) and 13 s (4×4×4 k-mesh, spin-polarised) on 4 vCPUs (Intel Xeon).", "RPBE relaxation, 2 runs (12 atoms): 5 s (32 k-points, 2 steps) and 56 s (4×4×4 k-mesh, 12 steps) on 4 vCPUs (Intel Xeon).", "RPBE single point with band energies, 2 runs (12 atoms, 32 k-points): 5 s (bands at 13 k-points) and 6 s (bands at 50 k-points) on 4 vCPUs.", "Together these used 6.1 vCPU-minutes."]}}